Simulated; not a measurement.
{"formula": "SrCaSn", "space_group": "Pnma", "property": "Seebeck coefficient against doping and temperature", "of": {"carriers": "holes"}, "method": {"name": "Boltzmann equation at a constant relaxation time, on r²SCAN's bands with spin–orbit coupling", "program": "The DFT code and BoltzTraP2 26.3.1", "known_error": "In our tests on 18 doped crystals with gaps under 1 eV in r²SCAN, it missed 76 measured coefficients by 24 μV/K in the median, and nine in ten by under 100. Our checks add no k-points between the lines that a note describes, so a value can occasionally be off by several times what they show, above all where many bands cross near an edge, as in a supercell."}, "notes": ["The undoped values hang on the gap, and the coefficient above all on the assumption that electrons and holes have the same relaxation time. At 300 K they hold only for a perfect crystal, since a real one's defects can outnumber so few carriers.", "Each mass is that of one parabolic band with as many holes and the same conductivity or Seebeck coefficient. Those are of the holes alone, and count the undoped crystal's own among them.", "The values without an axis are for grains of all orientations side by side.", "While one sign of carrier conducts, the coefficient depends on how the relaxation time changes with energy, and not on its length. The second set of values has scattering in proportion to the density of states, which in doped crystals missed measurements by more, nearly always falling short, and sometimes had the wrong sign.", "The highest power factor is sought among the dopings of 10¹⁷ to 10²¹ per cm³ that give the coefficient the carriers' own sign, and leave the Fermi level within 0.5 eV of the gap.", "Doping only moves the Fermi level in the static crystal's bands, which is crude at 10²¹ per cm³. Phonon drag and polarons are left out, and whether the crystal can be so doped or so heated isn't calculated."], "caution": "Some of these results are doubtful; see the notes after them.", "structure": {"cell": {"a": 8.455, "b": 5.17, "c": 9.609}, "sites": [["Sr", "4c", 0.0211, 0.25, 0.1821], ["Ca", "4c", 0.1488, 0.25, 0.5714], ["Sn", "4c", 0.2652, 0.25, 0.8916]], "relaxed_in": "r²SCAN", "starting_structure": "a measured one from the Crystallography Open Database"}, "values": {"net_doping_per_cm3": [1e+18, 1e+19, 1e+20, 1e+21], "seebeck_coefficient_microvolt_per_K": {"300 K": [480, 285, 117, 39], "600 K": [460, 385, 201, 78], "900 K": [-175, 252, 266, 120]}, "seebeck_coefficient_with_scattering_by_density_of_states_microvolt_per_K": {"300 K": [424, 228, 60, -23], "600 K": [160, 312, 129, -8], "900 K": [-293, -28, 176, 22]}, "seebeck_coefficient_by_axis_microvolt_per_K": {"a": {"300 K": [476, 281, 112, 11], "600 K": [546, 373, 185, 39], "900 K": [179, 373, 238, 74]}, "b": {"300 K": [515, 321, 154, 82], "600 K": [244, 446, 267, 134], "900 K": [-326, 102, 337, 180]}, "c": {"300 K": [472, 276, 99, 79], "600 K": [316, 363, 180, 114], "900 K": [-397, 9, 260, 152]}}, "conductivity_over_relaxation_time_1e18_per_ohm_m_s": {"300 K": [0.047, 0.46, 3.7, 17], "600 K": [0.036, 0.32, 2.8, 15], "900 K": [0.24, 0.29, 2.0, 13]}, "conductivity_over_relaxation_time_by_axis_1e18_per_ohm_m_s": {"a": {"300 K": [0.11, 1.1, 8.7, 31], "600 K": [0.076, 0.71, 6.2, 27], "900 K": [0.23, 0.51, 4.1, 21]}, "b": {"300 K": [0.016, 0.16, 1.6, 18], "600 K": [0.024, 0.17, 1.7, 17], "900 K": [0.38, 0.28, 1.6, 15]}, "c": {"300 K": [0.012, 0.11, 0.88, 2.4], "600 K": [0.0088, 0.069, 0.58, 2.7], "900 K": [0.11, 0.08, 0.41, 2.6]}}, "undoped_seebeck_coefficient_microvolt_per_K": {"300 K": -392, "600 K": -270, "900 K": -231}, "undoped_seebeck_coefficient_with_scattering_by_density_of_states_microvolt_per_K": {"300 K": -831, "600 K": -450, "900 K": -304}, "undoped_seebeck_coefficient_by_axis_microvolt_per_K": {"a": {"300 K": 650, "600 K": 280, "900 K": 112}, "b": {"300 K": -932, "600 K": -502, "900 K": -353}, "c": {"300 K": -614, "600 K": -476, "900 K": -421}}, "undoped_conductivity_over_relaxation_time_1e18_per_ohm_m_s": {"300 K": 3.8e-05, "600 K": 0.023, "900 K": 0.26}, "undoped_conductivity_over_relaxation_time_by_axis_1e18_per_ohm_m_s": {"a": {"300 K": 3.6e-05, "600 K": 0.02, "900 K": 0.22}, "b": {"300 K": 6.4e-05, "600 K": 0.04, "900 K": 0.43}, "c": {"300 K": 1.4e-05, "600 K": 0.0097, "900 K": 0.13}}, "undoped_carriers_of_each_sign_per_cm3": {"300 K": 250000000000000.0, "600 K": 1.9e+17, "900 K": 3e+18}, "fermi_level_below_the_valence_band_top_eV": {"300 K": [-0.08, -0.02, 0.06, 0.24], "600 K": [-0.23, -0.11, 0.02, 0.21], "900 K": [-0.32, -0.23, -0.05, 0.17]}, "conductivity_mass_in_electron_masses": {"300 K": [0.6, 0.62, 0.75, 1.6], "600 K": [0.88, 0.9, 1.0, 1.8], "900 K": [1.3, 1.3, 1.4, 2.2]}, "seebeck_mass_in_electron_masses": {"300 K": [0.9, 0.91, 0.94, 1.3], "600 K": [1.0, 1.0, 1.0, 1.4], "900 K": [1.2, 1.2, 1.2, 1.5]}, "highest_power_factor_over_relaxation_time_1e10_W_per_m_K2_s": {"300 K": 5.4, "600 K": 12, "900 K": 19}, "doping_at_that_power_factor_per_cm3": {"300 K": 6e+19, "600 K": 2e+20, "900 K": 5e+20}, "seebeck_coefficient_at_that_power_factor_microvolt_per_K": {"300 K": 154, "600 K": 161, "900 K": 152}, "gap_of_these_bands_eV": 0.56}, "ground_state": {"method": "r²SCAN", "program": "dft", "energy_above_hull_meV_per_atom": 0, "magnetic_order": "none"}, "notes_on_the_results": {"notes": ["The undoped crystal's own electrons and holes change the coefficient by 10 μV/K or more up to 10¹⁸ per cm³ at 600 K and up to 10¹⁹ at 900 K, and the second set's often at heavier doping and lower temperature too. Those values, of which some even have their sign reversed, hang on the gap, and on giving electrons and holes the same relaxation time. r²SCAN usually makes a gap too narrow. HSE06 gives these bands a gap of 0.64 eV.", "The bands have a gap of 0.56 eV, against a gap of 0.60 eV without spin–orbit coupling.", "Within 0.3 eV of their top, the valence bands have maxima at Γ (one valley).", "The sums count the calculated bands' states within 1.2 eV of the band edges, with BoltzTraP2's limit on the Fermi function's argument (fd._FD_XMAX) set to 60. For the second set, our script finds the mean squared velocity at each energy in bins of 0.005 meV, on up to eight randomly shifted k-meshes.", "BoltzTraP2 interpolated the bands from 644 k-points that symmetry leaves distinct, and misses further points near the edges by about 1 meV. The crystal's lattice planes lie up to 9.6 Å apart, so each k-point near a band edge was put on a line of 12 across the zone, at right angles to those planes. As a check, the sums were repeated with lines of half as many, and with a Fourier series that is smoother from one line to the next, each time with other random shifts. That changes the given tables of Seebeck coefficients and conductivities by 5% or less, with a coefficient's size taken as at least 86 μV/K and at most 500.", "The remaining notes are on the crystal's structure and ground state.", "At its size, the gap in r²SCAN is typically 20 to 40% too narrow, by our tests, and can be under half the real one."]}, "run_times": {"this_property": ["r²SCAN+SOC single point with band energies, 6 runs (12 atoms, 54 k-points): from 21 s (bands at 24 k-points) to 3.4 min (bands at 218 k-points) on 16 vCPUs, summing to 9.2 min.", "BoltzTraP2, band interpolation and Boltzmann transport, 3 runs (12 atoms, 17 bands): from 19 s to 31 s (both of those: 644 irreducible k-points) on 4 vCPUs (AMD EPYC), summing to 78 s.", "BoltzTraP2, band interpolation and search for valleys (12 atoms, 17 bands, 215 irreducible k-points): 5 s on 4 vCPUs (AMD EPYC).", "Together these used 2.5 vCPU-hours."]}}